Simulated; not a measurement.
{"formula": "LiTlO2", "space_group": "I4_1/amd", "property": "dielectric response", "method": {"name": "r²SCAN perturbation theory, at 0 K", "program": "dft", "known_error": "In our tests against measurements, in r²SCAN, electronic permittivities of main-group and closed-shell compounds were typically 4% too high (65 crystals)."}, "notes": ["In our tests on crystals that have gaps under 1.5 eV and no Pb or Bi, the electronic permittivity was up to 40% off.", "The indices and the reflectance, at normal incidence, hold well below the gap and above the vibrations, and the polarisability is by Clausius and Mossotti's relation. A single permittivity is a mean over directions, and the single index and the reflectance follow from the mean electronic permittivity. The principal indices are listed lowest first, and the birefringence is their spread.", "Tensors have x along a and y in the plane of a and b, and a Born tensor is that of the atom at its site's listed position, with a row for each direction of the field.", "The listed frequencies are harmonic, at Γ and transverse, with each degenerate set given once. Stability away from Γ wasn't calculated.", "The values leave out spin–orbit coupling.", "The remaining notes are on the crystal's structure and ground state.", "A real form can lie above another if it is made at high pressure or temperature. DFT can also misrank two forms, as r²SCAN puts rutile above anatase, and hcp Co above bcc."], "caution": "Some of these results are doubtful; see the notes after them.", "values": {"static_permittivity": null, "electronic_permittivity": 5.93, "ionic_permittivity": null, "refractive_index": 2.44, "principal_refractive_indices": [2.331, 2.486, 2.486], "birefringence": 0.155, "reflectance_below_the_gap": 0.175, "electronic_polarisability_Å3_per_formula_unit": 7.09, "static_permittivity_tensor": null, "electronic_permittivity_tensor": [[6.18, 0, 0], [0, 6.18, 0], [0, 0, 5.43]], "born_charges_e": [{"site": "Li", "mean": 1.17, "tensor": [[1.09, 0, 0], [0, 1.09, 0], [0, 0, 1.35]]}, {"site": "Tl", "mean": 3.61, "tensor": [[3.81, 0, 0], [0, 3.81, 0], [0, 0, 3.2]]}, {"site": "O", "mean": -2.39, "tensor": [[-3.22, 0, 0], [0, -1.67, 0], [0, 0, -2.27]]}], "infrared_active_frequencies_cm-1": [45, 147, 257, 303, 420], "permittivity_that_each_adds": null, "other_optical_frequencies_cm-1": [63, 100, 104, 221, 306, 330, 370, 453, 455], "highest_polar_longitudinal_frequency_cm-1": 552}, "structure": {"origin_choice": 2, "cell": {"a": 4.566, "c": 9.166}, "sites": [["Li", "4a", 0, 0.75, 0.125], ["Tl", "4b", 0, 0.25, 0.375], ["O", "8e", 0, 0.25, 0.1301]], "relaxed_in": "r²SCAN", "starting_structure": "a calculated one from the Materials Project"}, "ground_state": {"method": "r²SCAN", "program": "dft", "energy_above_hull_meV_per_atom": 41, "magnetic_order": "none"}, "notes_on_the_results": {"notes": ["The static permittivity is too unsure to count as a result. It rests on a polar vibration so soft, at 45 cm⁻¹, that a small error in the forces would change it by more than a fifth. As calculated, the static permittivity would be 266 in the plane of a and b and 35.2 along c, with a mean of 189. The polar vibrations' mean frequency, weighted by what each adds and taken over inverse squares, is only roughly 46 cm⁻¹.", "The lowest optical vibration's kinetic energy is 71% O and 26% Li, and the highest one's 86% O and 12% Li.", "The structure's symmetry forbids piezoelectricity.", "The remaining notes are on the crystal's structure and ground state.", "The crystal lies 41 meV per atom above another structure of this formula, one from our own calculations in space group P4/nmm.", "At its size, the gap in r²SCAN is typically 20 to 40% too narrow, by our tests, and can be under half the real one."]}, "run_times": {"this_property": ["r²SCAN DFPT Γ-point phonons, permittivity and Born charges with their ground state (8 atoms, 147 k-points, further k-points of its own for the field's response): 28 s on 16 vCPUs (Intel Xeon).", "r²SCAN DFPT Γ-point phonons with their ground state (8 atoms, 600 k-points): 26 s on 16 vCPUs (Intel Xeon).", "Together these used 14 vCPU-minutes."]}}